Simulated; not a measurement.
{"property": "hyperfine couplings of a paramagnetic defect, as ESR and ENDOR would see them", "host": "wurtzite ZnO", "formula": "ZnO", "defect": "a vacancy of Zn", "symbol": "v_Zn", "charge": -1, "spin_S": "1/2", "method": "Every coupling is calculated by DFT, and not measured, in the plane-wave PAW program VASP 6.6.1 (a patched build), with the tensors as in Szász, Hornos, Marsman and Gali (Phys. Rev. B 88, 075202). Each is under its method's name: the screened hybrid HSE06; DD-PBE0, an unscreened hybrid with a share of 1/ε∞ = 0.229 of exact exchange (with ε∞ from r²SCAN in our DFT code); the meta-GGA r²SCAN; or the GGA PBEsol. With less exact exchange a trapped carrier tends to spread further. The cell has 140 sites, on r²SCAN's lattice from our DFT code, with the Γ point alone, a cutoff of 400 eV and the PAW files O and Zn_GW. The starting structure and the spin came from an earlier search over sites, shapes and spins, in r²SCAN and HSE06 in our DFT code. HSE06 relaxed it at that spin, aiming at forces under 0.05 eV/Å. Each method was then made self-consistent at that one structure and spin, from HSE06's orbitals. To show the one k-point's error, which is probably smaller in the hybrids, PBEsol was also run on a 2×2×2 Monkhorst–Pack mesh. The contact term includes VASP's perturbative term for the core's polarisation at O, which VASP finds with a GGA's potential in every method. It leaves out the frozen core's polarisation at Zn. The calculation is scalar-relativistic, with no spin–orbit coupling, and so has no g shift and no orbital term. It has no vibrations either. Nuclear spins, moments and abundances are from EasySpin's table, after Stone (IAEA INDC(NDS)-0658 and 0650). For Zn the quadrupole moment is from Stone's later table (INDC(NDS)-0833).", "lab_check": "For nuclei other than transition-metal guests' own, the method passed its check against 73 measured couplings of 45 centres: HSE06's median error in a coupling's size was 7%, with 65 within 30%. DD-PBE0's was 7%, r²SCAN's 10% and PBEsol's 19%. HSE06's median error in 16 measured quadrupole couplings' sizes was 8%, and 58 of 71 centres had the point group of their source's model. Signs weren't checked, and many of the measured values were read from abstracts or from others' tables. Another 8 measured centres have no finished calculation.", "known_error": "In tests in HSE06 on a few centres, the largest coupling of the atom with the most spin changed by up to 7% in a cell twice as large (5 centres, in SiC, AlN, Si₃N₄ and HfO₂), by up to 3% with a higher cutoff and finer grids (9 centres), and by under 1% when relaxed further (10). In the first two of those tests, weaker couplings changed by up to 11% and 6%. All of those were at the Γ point. For five more centres in smaller cells of InGaZnO₄, In₂O₃ and ZnO, three of them at a mean-value point, the higher cutoff and finer grids changed none by over 4%. In narrower gaps the spin reaches further, and the errors are larger: for Se⁺ in Si, in PBEsol, 512 sites on a mesh changed the nearest Si's coupling by about 20%, and a weaker one by over a factor of two. Each PAW file was tested on a few small radicals or free ions, against all-electron X2C in PySCF in the same functional, with the coupling's operator by our own code. Each isotope below has VASP's error in a for the worst test with s-like spin, and for the worst with pure p or d spin, whose a comes from polarisation alone, where there was such a test. Those errors are percentages of the all-electron HSE06 value, and a positive one lies on the side away from zero. With p or d spin, much of r²SCAN's and PBEsol's difference from HSE06 in a is this error in the core's treatment, so b and the atoms' spins compare the functionals more fairly. The field gradients weren't tested in that way. Quadrupole couplings of B, Zn, Ga, Ge and In may be somewhat off. Searching 61 defects again, with three times the random moves, found a lower state at 7 of their 183 stable charges (4%).", "definitions": "Couplings are for H = S·A·I, with the state's whole spin S, and include the sign of the isotope's magnetic moment. The isotropic part a is the contact term. The axial part b is half of the dipolar principal value of largest size, so an axial tensor has a + 2b along its axis and a − b across it. At g = 2, 28.0 MHz splits a line by 1 mT. Vzz is the electric field gradient's principal value of largest size, and η is |Vxx − Vyy|/|Vzz|. In the methods other than HSE06, b and Vzz are from the principal values whose axes lie nearest to HSE06's. An atom's spin is the net spin, in electrons, of all the space that is nearer to it than to any other atom, so a vacancy's is shared among its neighbours. The parts by angular momentum are those within its PAW sphere, which misses much of a diffuse orbital and can take in some of a neighbour's. Places are in Å from the defect's middle. They and the axes are in the Cartesian frame of the primitive cell below. A small v is a vacancy.", "notes": ["In PBEsol on the mesh a level is partly filled, or a filled one lies above an empty one, so there the state isn't a gapped ground state at this spin."], "structure_in_HSE06": {"in_words": "A 4-fold site of Zn is empty.", "atoms_as_element_x_y_z_spin": ["O -1.73 1.03 -0.67 0.01", "O 0.02 -2.02 -0.68 0.01", "O 0.03 0.01 2.22 0.01", "O 1.84 1.07 -0.72 0.85"]}, "spin_on_all_atoms_by_element": {"HSE06": {"O": 0.98, "Zn": 0.02}, "DD-PBE0": {"O": 0.98, "Zn": 0.02}, "r²SCAN": {"O": 0.91, "Zn": 0.09}, "PBEsol": {"O": 0.86, "Zn": 0.14}, "PBEsol on the mesh": {"O": 0.87, "Zn": 0.13}}, "isotopes": {"¹⁷O": {"I": "5/2", "γ/2π_MHz/T": -5.774, "Q_barn": -0.0256, "natural_abundance_percent": 0.038, "tests_on_radicals": {"with s-like spin": {"all_electron_a_in_HSE06_MHz": -275, "VASP's_error_percent": {"HSE06": 3, "r²SCAN": 15, "PBEsol": 6}}, "with pure p spin": {"all_electron_a_in_HSE06_MHz": -58.8, "VASP's_error_percent": {"HSE06": 5, "r²SCAN": 69, "PBEsol": 19}}, "VASP's_error_in_b_in_HSE06_percent": 2}}, "⁶⁷Zn": {"I": "5/2", "γ/2π_MHz/T": 2.669, "Q_barn": 0.122, "natural_abundance_percent": 4.1, "tests_on_radicals": {"with s-like spin": {"all_electron_a_in_HSE06_MHz": 577, "VASP's_error_percent": {"HSE06": -2, "r²SCAN": -1, "PBEsol": 0}}, "VASP's_error_in_b_in_HSE06_percent": 3}}}, "about_the_shells": "No symmetry was imposed on the runs. The approximate point group has those of the crystal's operations that keep the nearby atoms within 0.07 Å (0.2 Å in a flexible network, if its bonds match), and the main spins and their couplings within 15%, in HSE06 or on a mesh if one was run. Spins and tensors are averaged over it, since the supercell and its k-point often have less symmetry than the defect. Where they split like nuclei by more than that, the group found is too low. A shell is the nuclei of one element that lie about as far from the defect's middle and whose principal values match within about 5% of the largest, by symmetry or by chance. Its values are their mean, and its place, neighbours and axis are those of one of them. Only the defect's own atoms, those with the most spin and the most strongly coupled are given, and none that lies nearly as close to the defect's image in the next cell. The values are for one frozen structure, whose spin can be gathered on fewer atoms than ESR finds. A real centre that hops or tunnels between like distortions shows their average, and one on another of the host's sites may differ.", "approximate_point_group": "Cs", "shells": [{"nucleus": "¹⁷O", "count": 1, "role": "the one with the most spin in HSE06", "place_Å": "1.84 1.07 -0.72", "neighbours": "3 Zn at 2.00 to 2.01 Å", "spin_on_each_atom": {"HSE06": 0.85, "DD-PBE0": 0.833, "r²SCAN": 0.519, "PBEsol": 0.384, "PBEsol on the mesh": 0.392}, "spin_in_its_sphere_in_HSE06": {"s": 0.013, "p": 0.677}, "isotropic_a_MHz": {"HSE06": -55.5, "DD-PBE0": -52.6, "r²SCAN": -63.9, "PBEsol": -16.5, "PBEsol on the mesh": -16.7}, "core's_part_of_a_in_HSE06_MHz": 108, "axial_b_MHz": {"HSE06": -125, "DD-PBE0": -123, "r²SCAN": -76.9, "PBEsol": -54.9, "PBEsol on the mesh": -55.3}, "principal_values_in_HSE06_MHz": [-305, 69.3, 69.1], "axis_of_b_in_HSE06": "0.82 0.47 -0.33", "quadrupole_coupling_eQVzz/h_MHz": {"HSE06": -13.0, "DD-PBE0": -12.7, "r²SCAN": -5.74, "PBEsol": -2.54, "PBEsol on the mesh": -2.56}, "η_in_HSE06": 0.0}, {"nucleus": "⁶⁷Zn", "count": 2, "place_Å": "3.30 -0.07 0.04", "from_the_nearest_atom_with_the_most_spin_Å": 2.0, "neighbours": "4 O at 1.94 to 2.00 Å", "spin_on_each_atom": {"HSE06": 0.005, "DD-PBE0": 0.005, "r²SCAN": 0.009, "PBEsol": 0.011, "PBEsol on the mesh": 0.011}, "spin_in_its_sphere_in_HSE06": {"s": -0.005, "p": -0.006, "d": 0.015}, "isotropic_a_MHz": {"HSE06": -18.4, "DD-PBE0": -18.5, "r²SCAN": -18.0, "PBEsol": -13.0, "PBEsol on the mesh": -12.7}, "axial_b_MHz": {"HSE06": -1.69, "DD-PBE0": -1.76, "r²SCAN": -1.92, "PBEsol": -1.78, "PBEsol on the mesh": -1.71}, "principal_values_in_HSE06_MHz": [-21.8, -17.2, -16.3], "axis_of_b_in_HSE06": "0.01 0.55 0.84", "quadrupole_coupling_eQVzz/h_MHz": {"HSE06": 13.9, "DD-PBE0": 13.8, "r²SCAN": 10.9, "PBEsol": 9.84, "PBEsol on the mesh": 9.76}, "η_in_HSE06": 0.48}, {"nucleus": "⁶⁷Zn", "count": 1, "place_Å": "1.57 0.91 -2.70", "from_the_nearest_atom_with_the_most_spin_Å": 2.01, "neighbours": "4 O at 1.92 to 2.01 Å", "spin_on_each_atom": {"HSE06": 0.007, "DD-PBE0": 0.009, "r²SCAN": 0.014, "PBEsol": 0.016, "PBEsol on the mesh": 0.016}, "spin_in_its_sphere_in_HSE06": {"s": -0.004, "p": -0.007, "d": 0.019}, "isotropic_a_MHz": {"HSE06": -17.7, "DD-PBE0": -17.8, "r²SCAN": -17.3, "PBEsol": -12.3, "PBEsol on the mesh": -12.3}, "axial_b_MHz": {"HSE06": 2.2, "DD-PBE0": 2.31, "r²SCAN": 2.67, "PBEsol": 2.49, "PBEsol on the mesh": 2.36}, "principal_values_in_HSE06_MHz": [-20.4, -19.3, -13.3], "axis_of_b_in_HSE06": "0.63 0.36 0.69", "quadrupole_coupling_eQVzz/h_MHz": {"HSE06": 13.6, "DD-PBE0": 13.4, "r²SCAN": 8.6, "PBEsol": 7.08, "PBEsol on the mesh": 7.25}, "η_in_HSE06": 0.28}, {"nucleus": "¹⁷O", "count": 2, "place_Å": "3.23 3.73 -0.62", "from_the_nearest_atom_with_the_most_spin_Å": 3.01, "neighbours": "4 Zn at 1.96 to 1.99 Å", "spin_on_each_atom": {"HSE06": 0.03, "DD-PBE0": 0.031, "r²SCAN": 0.038, "PBEsol": 0.036, "PBEsol on the mesh": 0.034}, "spin_in_its_sphere_in_HSE06": {"s": 0.001, "p": 0.028}, "isotropic_a_MHz": {"HSE06": -3.91, "DD-PBE0": -3.57, "r²SCAN": -4.01, "PBEsol": -0.86, "PBEsol on the mesh": -1.58}, "core's_part_of_a_in_HSE06_MHz": 4.66, "axial_b_MHz": {"HSE06": -5.59, "DD-PBE0": -5.84, "r²SCAN": -6.8, "PBEsol": -6.19, "PBEsol on the mesh": -5.64}, "principal_values_in_HSE06_MHz": [-15.1, 1.72, 1.65], "axis_of_b_in_HSE06": "0.62 0.79 -0.05", "quadrupole_coupling_eQVzz/h_MHz": {"HSE06": -0.54, "DD-PBE0": -0.56, "r²SCAN": -0.58, "PBEsol": -0.52, "PBEsol on the mesh": -0.46}, "η_in_HSE06": 0.4}, {"nucleus": "⁶⁷Zn", "count": 2, "place_Å": "6.48 0.00 -0.01", "from_the_nearest_atom_with_the_most_spin_Å": 4.82, "neighbours": "4 O at 1.96 to 1.98 Å", "spin_on_each_atom": {"HSE06": 0.001, "DD-PBE0": 0.001, "r²SCAN": 0.003, "PBEsol": 0.003, "PBEsol on the mesh": 0.003}, "spin_in_its_sphere_in_HSE06": {"p": 0.001, "d": 0.001}, "isotropic_a_MHz": {"HSE06": -1.65, "DD-PBE0": -1.74, "r²SCAN": -3.45, "PBEsol": -2.78, "PBEsol on the mesh": -2.05}, "axial_b_MHz": {"HSE06": 0.3, "DD-PBE0": 0.32, "r²SCAN": 0.41, "PBEsol": 0.4, "PBEsol on the mesh": 0.41}, "principal_values_in_HSE06_MHz": [-2.04, -1.86, -1.05], "axis_of_b_in_HSE06": "0.79 -0.52 0.33", "quadrupole_coupling_eQVzz/h_MHz": {"HSE06": 2.3, "DD-PBE0": 2.31, "r²SCAN": 1.77, "PBEsol": 1.48, "PBEsol on the mesh": 1.57}, "η_in_HSE06": 0.99}, {"nucleus": "⁶⁷Zn", "count": 1, "place_Å": "4.86 2.81 0.00", "from_the_nearest_atom_with_the_most_spin_Å": 3.56, "neighbours": "4 O at 1.96 to 1.98 Å", "spin_on_each_atom": {"HSE06": -0.001, "DD-PBE0": -0.001, "r²SCAN": 0.001, "PBEsol": 0.002, "PBEsol on the mesh": 0.002}, "spin_in_its_sphere_in_HSE06": {"p": -0.001, "d": 0.001}, "isotropic_a_MHz": {"HSE06": -1.8, "DD-PBE0": -1.9, "r²SCAN": -3.44, "PBEsol": -3.1, "PBEsol on the mesh": -2.56}, "axial_b_MHz": {"HSE06": -0.1, "DD-PBE0": -0.11, "r²SCAN": -0.35, "PBEsol": -0.45, "PBEsol on the mesh": -0.38}, "principal_values_in_HSE06_MHz": [-2.0, -1.78, -1.61], "quadrupole_coupling_eQVzz/h_MHz": {"HSE06": -1.82, "DD-PBE0": -1.81, "r²SCAN": -1.17, "PBEsol": -0.91, "PBEsol on the mesh": -0.96}, "η_in_HSE06": 0.1}, {"nucleus": "⁶⁷Zn", "count": 2, "place_Å": "-1.58 -2.75 0.00", "from_the_nearest_atom_with_the_most_spin_Å": 5.18, "neighbours": "4 O at 1.89 to 2.02 Å", "spin_on_each_atom": {"HSE06": 0.001, "DD-PBE0": 0.001, "r²SCAN": 0.005, "PBEsol": 0.007, "PBEsol on the mesh": 0.006}, "spin_in_its_sphere_in_HSE06": {"d": 0.001}, "isotropic_a_MHz": {"HSE06": -0.95, "DD-PBE0": -1.03, "r²SCAN": -4.16, "PBEsol": -3.04, "PBEsol on the mesh": -3.42}, "axial_b_MHz": {"HSE06": 0.14, "DD-PBE0": 0.16, "r²SCAN": 0.82, "PBEsol": 0.93, "PBEsol on the mesh": 0.63}, "principal_values_in_HSE06_MHz": [-1.18, -1.0, -0.66], "axis_of_b_in_HSE06": "0.86 0.36 -0.37", "quadrupole_coupling_eQVzz/h_MHz": {"HSE06": -14.0, "DD-PBE0": -14.0, "r²SCAN": -12.4, "PBEsol": -12.1, "PBEsol on the mesh": -12.4}, "η_in_HSE06": 0.28}, {"nucleus": "⁶⁷Zn", "count": 2, "place_Å": "3.23 3.73 -2.61", "from_the_nearest_atom_with_the_most_spin_Å": 3.55, "neighbours": "4 O at 1.96 to 1.99 Å", "spin_on_each_atom": {"HSE06": -0.001, "DD-PBE0": -0.001, "r²SCAN": 0.0, "PBEsol": 0.001, "PBEsol on the mesh": 0.001}, "isotropic_a_MHz": {"HSE06": -1.01, "DD-PBE0": -1.08, "r²SCAN": -2.03, "PBEsol": -1.95, "PBEsol on the mesh": -1.74}, "axial_b_MHz": {"HSE06": 0.08, "DD-PBE0": 0.07, "r²SCAN": -0.02, "PBEsol": -0.03, "PBEsol on the mesh": 0.01}, "principal_values_in_HSE06_MHz": [-1.12, -1.06, -0.86], "axis_of_b_in_HSE06": "0.48 0.71 -0.52", "quadrupole_coupling_eQVzz/h_MHz": {"HSE06": 2.96, "DD-PBE0": 2.96, "r²SCAN": 2.65, "PBEsol": 2.43, "PBEsol on the mesh": 2.43}, "η_in_HSE06": 0.38}], "agreement_between_methods": {"about": "Each is against HSE06. The overlap is 1 − Σ|s − s′|/Σ(|s| + |s′|) over all atoms, and is 1 where their spins are the same. The counts and the mean are over the shells above that have a principal value of 5 MHz or more in HSE06, and the mean is of the changes' sizes, in the principal value whose axis lies nearest to that of HSE06's largest. DD-PBE0 has nearly HSE06's share of exact exchange in this host, so their agreement is little test.", "DD-PBE0": {"overlap_of_the_atoms'_spins": 0.98, "shells_with_the_same_sign_of_a": "4 of 4", "same_strongest_shell": true, "mean_change_in_the_largest_principal_value_percent": 1}, "r²SCAN": {"overlap_of_the_atoms'_spins": 0.67, "shells_with_the_same_sign_of_a": "4 of 4", "same_strongest_shell": true, "mean_change_in_the_largest_principal_value_percent": 12}, "PBEsol": {"overlap_of_the_atoms'_spins": 0.54, "shells_with_the_same_sign_of_a": "4 of 4", "same_strongest_shell": true, "mean_change_in_the_largest_principal_value_percent": 31}}, "host_crystal": {"space_group": "P6_3mc", "primitive_cell_Å": ["3.2354 0.0000 0.0000", "-1.6177 2.8020 0.0000", "0.0000 0.0000 5.2115"], "supercell_matrix": [[2, 4, -1], [1, -3, -1], [-4, -3, -1]], "nearest_image_Å": 12.4}, "run_times": ["a rough start in PBEsol or PBEsol+U, an HSE06 relaxation, and the couplings in HSE06 and then in the three other methods, and in PBEsol on a mesh, in VASP (139 atoms): 4,897 s on 32 vCPUs (AMD EPYC)."]}